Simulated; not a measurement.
{"series": "A free film of a compound in the phase polar orthorhombic (Pca2₁) with (101) faces, 8 layers of cations thick, at its crystal's own lattice, bare", "what_changes": "the compound", "about": "These values are gathered from the members' own records, and the series may have further members that aren't given here. A pair of members is compared in the methods that have both. The methods disagree on it if two put it in opposite orders, each by more than any stated margin, and it's otherwise too close to tell if one is within that margin. Signs are counted likewise. A percentage is null where the mean size is within the margin. Agreement between methods doesn't show that they're right.", "quantities": [{"quantity": "the film's energy over the compound's usual crystal, in meV per cation", "methods_and_checks": ["Single points, in VASP unless another code is named, on r²SCAN+rVV10 structures that the learned potential PET-MAD searched, at 0 K with static nuclei. One-shot HSE06 is HSE06's energy and levels on r²SCAN+rVV10's orbitals, without self-consistency. r²SCAN+rVV10's bare surface energies, as means over Wulff shapes, against 17 measured on oxides, nearly all by calorimetry on powders: 28% off on average (our mark is 25%), and 7 are too large in size; the changes between them are 79% off (mark 50%), and 37 of 49 go the right way. This missed our marks. The measurements disagree too: monoclinic ZrO2 has 3.45 J/m² by its heat of solution (Radha et al., 2009), and 1.93 by that of adsorbing water (Drazin and Castro, 2015). r²SCAN+rVV10's shifts of the outer atoms, against 18 from diffraction on TiO2, Al2O3, MgO and ZnO: 64% off on average (our mark is 40%), and 12 are too large in size; 16 of 18 have the right sign. This missed our marks. A search with twice the effort, from another seed, found a lower form, by over 0.02 J/m², in 0 of 40 bare films that keep their phase. The largest gain was 0.00 J/m², or 0% of their mean surface energy. The records give the forms so found, but a film with no such start may have missed as much."], "members": [{"member": "HfO2", "note": "A film that we count as having left this phase is 0.27 J/m² lower in r²SCAN+rVV10. Its faces have over 11 μC/cm² of uncancelled charge. Any faces with which it leaves its phase are passed over, so its faces needn't be those that it has at other thicknesses.", "r²SCAN+rVV10": 717.7, "r²SCAN": 657.5, "PBEsol": 619.3, "LDA": 675.0, "one-shot HSE06": 620.2, "HSE06": 618.5}, {"member": "ZrO2", "note": "A film that we count as having left this phase is 0.24 J/m² lower in r²SCAN+rVV10. Its faces have over 11 μC/cm² of uncancelled charge. Any faces with which it leaves its phase are passed over, so its faces needn't be those that it has at other thicknesses.", "r²SCAN+rVV10": 654.8, "r²SCAN": 600.0, "PBEsol": 568.3, "LDA": 625.3, "one-shot HSE06": 577.4, "HSE06": 577.1}, {"member": "Hf0.5Zr0.5O2", "note": "A film that we count as having left this phase is 0.21 J/m² lower in r²SCAN+rVV10. Its faces have over 11 μC/cm² of uncancelled charge. Any faces with which it leaves its phase are passed over, so its faces needn't be those that it has at other thicknesses.", "r²SCAN+rVV10": 672.4, "r²SCAN": 614.8, "PBEsol": 581.2, "LDA": 633.6, "one-shot HSE06": 583.9, "HSE06": 582.1}], "agreement": {"margin": 3.0, "all methods": {"on_each_member's_sign": {"agree": 3, "disagree": 0}, "on_each_pair's_order": {"agree": 3, "disagree": 0}}, "r²SCAN against r²SCAN+rVV10": {"on_each_member's_sign": {"agree": 3, "disagree": 0}, "on_each_pair's_order": {"agree": 3, "disagree": 0}, "mean_difference": -57.5, "mean_absolute_difference_as_percent_of_the_mean_size": 8.4, "mean_absolute_difference_in_changes_between_members_as_percent_of_their_mean_size": 8.6}, "PBEsol against r²SCAN+rVV10": {"on_each_member's_sign": {"agree": 3, "disagree": 0}, "on_each_pair's_order": {"agree": 3, "disagree": 0}, "mean_difference": -92.0, "mean_absolute_difference_as_percent_of_the_mean_size": 13.5, "mean_absolute_difference_in_changes_between_members_as_percent_of_their_mean_size": 18.9}, "LDA against r²SCAN+rVV10": {"on_each_member's_sign": {"agree": 3, "disagree": 0}, "on_each_pair's_order": {"agree": 3, "disagree": 0}, "mean_difference": -37.0, "mean_absolute_difference_as_percent_of_the_mean_size": 5.4, "mean_absolute_difference_in_changes_between_members_as_percent_of_their_mean_size": 21.0}, "one-shot HSE06 against r²SCAN+rVV10": {"on_each_member's_sign": {"agree": 3, "disagree": 0}, "on_each_pair's_order": {"agree": 3, "disagree": 0}, "mean_difference": -87.8, "mean_absolute_difference_as_percent_of_the_mean_size": 12.9, "mean_absolute_difference_in_changes_between_members_as_percent_of_their_mean_size": 32.0}, "HSE06 against r²SCAN+rVV10": {"on_each_member's_sign": {"agree": 3, "disagree": 0}, "on_each_pair's_order": {"agree": 3, "disagree": 0}, "mean_difference": -89.1, "mean_absolute_difference_as_percent_of_the_mean_size": 13.1, "mean_absolute_difference_in_changes_between_members_as_percent_of_their_mean_size": 34.2}}}, {"quantity": "the film's gap, in eV", "methods_and_checks": ["Single points, in VASP unless another code is named, on r²SCAN+rVV10 structures that the learned potential PET-MAD searched, at 0 K with static nuclei. One-shot HSE06 is HSE06's energy and levels on r²SCAN+rVV10's orbitals, without self-consistency. The crystals' ionisation energies in HSE06, one-shot or self-consistent, against 9 from photoemission on oxides and GaN: 7% off on average (our mark is 10%), and 3 are too large in size; the changes between them are 71% off (mark 50%), and 24 of 27 go the right way. This missed our marks. A search with twice the effort, from another seed, found a lower form, by over 0.02 J/m², in 0 of 40 bare films that keep their phase. The largest gain was 0.00 J/m², or 0% of their mean surface energy. The records give the forms so found, but a film with no such start may have missed as much. One-shot gaps are wider than self-consistent ones by 10% in TiO2, 32% in CeO2, and within 5% of them in our other compounds that had both."], "members": [{"member": "HfO2", "note": "A film that we count as having left this phase is 0.27 J/m² lower in r²SCAN+rVV10. Its faces have over 11 μC/cm² of uncancelled charge. Any faces with which it leaves its phase are passed over, so its faces needn't be those that it has at other thicknesses.", "r²SCAN+rVV10": 2.23, "one-shot HSE06": 3.29, "HSE06": 3.04}, {"member": "ZrO2", "note": "A film that we count as having left this phase is 0.24 J/m² lower in r²SCAN+rVV10. Its faces have over 11 μC/cm² of uncancelled charge. Any faces with which it leaves its phase are passed over, so its faces needn't be those that it has at other thicknesses.", "r²SCAN+rVV10": 2.65, "one-shot HSE06": 3.84, "HSE06": 3.6}, {"member": "Hf0.5Zr0.5O2", "note": "A film that we count as having left this phase is 0.21 J/m² lower in r²SCAN+rVV10. Its faces have over 11 μC/cm² of uncancelled charge. Any faces with which it leaves its phase are passed over, so its faces needn't be those that it has at other thicknesses.", "r²SCAN+rVV10": 2.74, "one-shot HSE06": 3.89, "HSE06": 3.61}], "agreement": {"margin": 0.05, "all methods": {"on_each_member's_sign": {"agree": 3, "disagree": 0}, "on_each_pair's_order": {"agree": 2, "disagree": 0, "too_close_to_tell": 1}}, "one-shot HSE06 against r²SCAN+rVV10": {"on_each_member's_sign": {"agree": 3, "disagree": 0}, "on_each_pair's_order": {"agree": 2, "disagree": 0, "too_close_to_tell": 1}, "mean_difference": 1.13, "mean_absolute_difference_as_percent_of_the_mean_size": 44.6, "mean_absolute_difference_in_changes_between_members_as_percent_of_their_mean_size": 25.5}, "HSE06 against r²SCAN+rVV10": {"on_each_member's_sign": {"agree": 3, "disagree": 0}, "on_each_pair's_order": {"agree": 2, "disagree": 0, "too_close_to_tell": 1}, "mean_difference": 0.877, "mean_absolute_difference_as_percent_of_the_mean_size": 34.5, "mean_absolute_difference_in_changes_between_members_as_percent_of_their_mean_size": 27.5}}}, {"quantity": "the vacuum's level beside the polarisation's negative face, over that beside its positive one, in eV", "methods_and_checks": ["Single points, in VASP unless another code is named, on r²SCAN+rVV10 structures that the learned potential PET-MAD searched, at 0 K with static nuclei. One-shot HSE06 is HSE06's energy and levels on r²SCAN+rVV10's orbitals, without self-consistency. It hasn't been checked against measurements. A search with twice the effort, from another seed, found a lower form, by over 0.02 J/m², in 0 of 40 bare films that keep their phase. The largest gain was 0.00 J/m², or 0% of their mean surface energy. The records give the forms so found, but a film with no such start may have missed as much."], "members": [{"member": "HfO2", "note": "A film that we count as having left this phase is 0.27 J/m² lower in r²SCAN+rVV10. Its faces have over 11 μC/cm² of uncancelled charge. Any faces with which it leaves its phase are passed over, so its faces needn't be those that it has at other thicknesses.", "r²SCAN+rVV10": 2.63, "r²SCAN": 2.64, "PBEsol": 2.41, "LDA": 2.4}, {"member": "ZrO2", "note": "A film that we count as having left this phase is 0.24 J/m² lower in r²SCAN+rVV10. Its faces have over 11 μC/cm² of uncancelled charge. Any faces with which it leaves its phase are passed over, so its faces needn't be those that it has at other thicknesses.", "r²SCAN+rVV10": 1.68, "r²SCAN": 1.67, "PBEsol": 1.52, "LDA": 1.53}, {"member": "Hf0.5Zr0.5O2", "note": "A film that we count as having left this phase is 0.21 J/m² lower in r²SCAN+rVV10. Its faces have over 11 μC/cm² of uncancelled charge. Any faces with which it leaves its phase are passed over, so its faces needn't be those that it has at other thicknesses.", "r²SCAN+rVV10": 2.12, "r²SCAN": 2.13, "PBEsol": 1.96, "LDA": 1.95}], "agreement": {"margin": 0.05, "all methods": {"on_each_member's_sign": {"agree": 3, "disagree": 0}, "on_each_pair's_order": {"agree": 3, "disagree": 0}}, "r²SCAN against r²SCAN+rVV10": {"on_each_member's_sign": {"agree": 3, "disagree": 0}, "on_each_pair's_order": {"agree": 3, "disagree": 0}, "mean_difference": 0.00333, "mean_absolute_difference_as_percent_of_the_mean_size": 0.5, "mean_absolute_difference_in_changes_between_members_as_percent_of_their_mean_size": 2.1}, "PBEsol against r²SCAN+rVV10": {"on_each_member's_sign": {"agree": 3, "disagree": 0}, "on_each_pair's_order": {"agree": 3, "disagree": 0}, "mean_difference": -0.18, "mean_absolute_difference_as_percent_of_the_mean_size": 8.4, "mean_absolute_difference_in_changes_between_members_as_percent_of_their_mean_size": 6.3}, "LDA against r²SCAN+rVV10": {"on_each_member's_sign": {"agree": 3, "disagree": 0}, "on_each_pair's_order": {"agree": 3, "disagree": 0}, "mean_difference": -0.183, "mean_absolute_difference_as_percent_of_the_mean_size": 8.6, "mean_absolute_difference_in_changes_between_members_as_percent_of_their_mean_size": 8.4}}}, {"quantity": "the polar shift in the film's middle, as a percentage of the crystal's", "methods_and_checks": ["Single points, in VASP unless another code is named, on r²SCAN+rVV10 structures that the learned potential PET-MAD searched, at 0 K with static nuclei. One-shot HSE06 is HSE06's energy and levels on r²SCAN+rVV10's orbitals, without self-consistency. It hasn't been checked against measurements. A search with twice the effort, from another seed, found a lower form, by over 0.02 J/m², in 0 of 40 bare films that keep their phase. The largest gain was 0.00 J/m², or 0% of their mean surface energy. The records give the forms so found, but a film with no such start may have missed as much."], "members": [{"member": "HfO2", "note": "A film that we count as having left this phase is 0.27 J/m² lower in r²SCAN+rVV10. Its faces have over 11 μC/cm² of uncancelled charge. Any faces with which it leaves its phase are passed over, so its faces needn't be those that it has at other thicknesses.", "r²SCAN+rVV10": 54.0}, {"member": "ZrO2", "note": "A film that we count as having left this phase is 0.24 J/m² lower in r²SCAN+rVV10. Its faces have over 11 μC/cm² of uncancelled charge. Any faces with which it leaves its phase are passed over, so its faces needn't be those that it has at other thicknesses.", "r²SCAN+rVV10": 60.0}, {"member": "Hf0.5Zr0.5O2", "note": "A film that we count as having left this phase is 0.21 J/m² lower in r²SCAN+rVV10. Its faces have over 11 μC/cm² of uncancelled charge. Any faces with which it leaves its phase are passed over, so its faces needn't be those that it has at other thicknesses.", "r²SCAN+rVV10": 52.0}]}]}